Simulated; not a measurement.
{"formula": "Y3AsTe3", "space_group": "P6_3/m", "property": "refractive index and optical absorption", "method": {"name": "r²SCAN+rVV10 by independent particles, moved to HSE06's gap, without excitons, local fields, phonons or spin–orbit coupling", "program": "dft", "known_error": "In our tests on 54 crystals with direct gaps over 1.2 eV, it missed the refractive index measured below the gap by 3% on average, while Abbe numbers were about a quarter too high, and absorption near the edge was often only half the measured."}, "notes": ["If p, d or f levels of Te form a band edge, spin–orbit coupling mixes them, which can brighten a weak or forbidden transition, though not one that parity forbids, and can shrink the spread between polarisations.", "The remaining notes are on the crystal's structure and ground state.", "The ground state's two gaps alone don't show whether spin–orbit coupling has inverted the bands.", "With spin–orbit coupling a gap in r²SCAN+rVV10 is usually too narrow, unless the bands are inverted, so it needn't be nearer the real one than the gap without."], "caution": "Some of these results are doubtful; see the notes after them.", "values": {"refractive_index_at_long_wavelengths": 2.97, "electronic_permittivity": 8.81, "refractive_index_at_589_nm": 3.11, "refractive_index_at_589_nm_by_polarisation": {"across c": 3.3, "along c": 2.67}, "birefringence_at_long_wavelengths": 0.454, "birefringence_at_589_nm": 0.632, "abbe_number": null, "onset_of_direct_absorption_at_1_per_μm_eV": 0.93, "onset_above_band_gap_eV": 0.36, "onset_of_direct_absorption_at_10_per_μm_eV": 1.98, "direct_absorption_at_589_nm_per_μm": 14, "efficiency_of_an_ideal_solar_cell_0.5_μm_thick_by_direct_absorption_percent": 14.2}, "structure": {"cell": {"a": 11.905, "c": 4.155}, "sites": [["Y", "6h", 0.4901, 0.1485, 0.25], ["As", "2c", "1/3", "2/3", 0.25], ["Te", "6h", 0.36, 0.3159, 0.25]], "relaxed_in": "r²SCAN+rVV10", "starting_structure": "a calculated one from the Open Quantum Materials Database"}, "ground_state": {"method": "r²SCAN+rVV10", "program": "dft", "energy_above_hull_meV_per_atom": 125, "magnetic_order": "none"}, "notes_on_the_results": {"notes": ["Every transition is moved up by 0.25 eV, which makes the least direct gap 0.58 eV, as in HSE06. That is also its band gap, to within 0.02 eV.", "The transition across r²SCAN+rVV10's least direct gap, at Γ, is forbidden or nearly so: its Kane energy 2|p|²/m is under 0.01 eV. The first transition at that point whose mean Kane energy is 1 eV or more lies 0.35 eV higher.", "Direct absorption that is under 1 per μm, but can still matter in a thick piece, begins at the least direct gap of 0.58 eV.", "Some polarisation reaches 1 per μm at 0.91 eV, and at 1.28 eV all of them do, a spread of 0.37 eV. By axis, it is first reached at 1.28 eV across c and 0.91 eV along c.", "Up to 8 eV, the mean ε₂, smoothed by 0.1 eV, has peaks of 3.4 at 1.1 eV, 9.1 at 3.1 eV, 7.5 at 4.4 eV and 7.6 at 5.8 eV.", "Light of 589 nm lies above the direct gap, so the index there is the real part of a complex one, which we haven't tested and which can change fast with the wavelength. The mean index rises by 0.2289 from 656 to 486 nm, for an Abbe number of 9.2, which doesn't count, since the crystal absorbs at or near those wavelengths.", "Sunlight (AM1.5G) offers 63.7 mA/cm² above the band gap of 0.57 eV, of which a film 500 nm thick on a mirror, with no reflection at its front, absorbs 51.4. With only the radiative loss of a perfect absorber with that gap, a film's efficiency would be 14.2%.", "Spin–orbit coupling, which is left out, narrows the least direct gap by 0.14 eV, and may move the onsets by as much.", "The onsets share the error of HSE06's gap. In our tests on 27 semiconductors to which it gave under 1 eV, HSE06 missed the measured gap by 0.2 eV on average.", "The remaining notes are on the crystal's structure and ground state.", "In r²SCAN+rVV10, a gap as narrow as this crystal's is often half the real one, or less."]}, "run_times": {"this_property": ["HSE06 single point with band energies (14 atoms, 63 k-points, bands at 2 k-points): 38 s on 32 vCPUs (AMD EPYC).", "r²SCAN+rVV10 single point with independent-particle optics (14 atoms, 81 k-points, 213 bands, k·p interpolation between the k-points): 1.9 min on 4 vCPUs (AMD EPYC).", "r²SCAN+rVV10 single point with independent-particle optics (14 atoms, 81 k-points, 1 k-point for the optics, 50 empty bands): 37 s on 4 vCPUs (AMD EPYC).", "Together these used 30 vCPU-minutes."]}}